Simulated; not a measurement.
{"material": "amorphous SiO₂/largely crystalline HfO₂ with an oxide layer of Li", "family": "dipole layers between amorphous silica and largely crystalline hafnia", "design": {"dopant": "Li", "codopant": null, "share": 50}, "added_cations_1e14_per_cm2": {"Li": 7.26}, "method": "Learned potentials made this structure. NEP89 quenched the two films, and PET-MAD relaxed them, and then, with every mass set to 25 u, melted the middle of the stack at 5000 K, held it at 3200 K for 4.5 ps, cooled it to 1400 K in 9 ps and then to 100 K, and relaxed it. r²SCAN at 500 eV (PAW, Γ point, dipole correction) then relaxed it for up to 12 steps, towards 0.12 eV/Å. Atoms tagged 0 stayed where the potentials put them, and those tagged 2 moved as one body. The undoped stacks' and crystalline oxides' values were calculated beforehand in the DFT code, with the same PAW files. A threshold shift is the vacuum step of a blank, which is the same stack with a layer of HfO₂, less this stack's.", "check_against_measurements": "This method missed its check: for six elements, differences between mean shifts were 0.32 V off, where 0.25 was allowed and predicting no change gives 0.44. That supports a large change's direction, and not its size. The other quantities are unchecked. No measured shift was compared for Li.", "limits": "There is no silicon channel, gate metal or fixed charge, and the layer was put at the interface by hand. The potentials have no explicit long-range electrostatics. PET-MAD's energies favour large dipoles more than r²SCAN's do, so it probably exaggerates differences between layers. The slab's free faces can set its gap. The melt's height is fixed by an assumed volume for each oxide, which the added thickness mostly repeats.", "note": "This is one small glass. Its step scatters from glass to glass by 0.6 to 1.2 V, depending on the layer, so only the mean of many is a prediction. A state's shares are as the DFT code divides it among the atoms, and another division would give other shares.", "zero_of_the_shifts": "The blank only adds HfO₂ to HfO₂, which should shift nothing, yet its vacuum step lies 0.26 ± 0.05 V from that of the stack with no layer, for an unknown cause. So the zero of these shifts is unsure by about that much, and those from the blank were mostly more negative than the measured ones.", "threshold_shift_of_all_cells_V": {"mean": -0.852, "standard_error": 0.079, "cells": 126, "mean_from_the_stack_with_no_layer": -0.586}, "r2SCAN": {"vacuum_step_hafnia_less_silica_eV": -0.439, "slab_gap_eV": 4.133, "highest_filled_state_shares": {"Si": 0.0, "O": 0.95, "Hf": 0.05, "Li": 0.01}, "lowest_empty_state_shares": {"Si": 0.0, "O": 0.4, "Hf": 0.6, "Li": 0.01}, "threshold_shift_V": -1.161, "largest_force_left_eV_per_angstrom": 0.096, "dopants": {"Li": {"effective_coordination_number": 3.27, "oxygen_bond_angstrom": 1.954, "share_of_its_oxygens_on_Si": 0.17, "share_of_its_oxygens_on_Hf": 0.91}}, "Si_O_Si_bridges": 46, "oxygens_on_one_Si": 4, "O_O_bonds": 0}, "structure_from_the_learned_potentials": {"cell_angstrom": [10.5, 10.5, 27.0], "elements": "Si Si Si Si O Si O O O O O O O O Si O Si O O O O Si Si O Si O Si Si O Si O Si O O Si O O Si Si O Si O O O Si O Si O O O O O O O O Si O O O Si O O O O O O Si O O O Si O O O O Hf Hf Hf O O Hf O Hf O Hf O O Hf O O Hf Hf O O Hf Hf O O Hf Hf O O O O Hf O O Hf O Hf O O Hf O O O O O O O Hf O O O O Hf Hf O O O O O Hf Hf O O O O O O O O Hf Hf Li Li O Li Li Li O Li O Li Li O", "tags": "101101010100101010011001100100000010100100011100110111110010110101011110122222222111122111122121111111221112212121212212111211212211122212122222111111111111", "positions_angstrom": [[5.44, 10.036, 11.479], [0.029, 0.477, 6.018], [3.955, 1.88, 11.32], [1.474, 0.958, 9.685], [0.359, 4.674, 5.379], [9.98, 3.269, 10.413], [9.82, 3.483, 7.401], [8.36, 1.265, 11.706], [0.684, 6.24, 7.588], [6.946, 9.598, 11.78], [0.181, 1.954, 5.366], [3.672, 9.9, 7.67], [0.369, 6.716, 10.203], [10.15, 7.222, 5.39], [4.545, 3.966, 9.324], [7.643, 7.976, 5.468], [10.44, 5.774, 8.941], [6.54, 6.491, 7.266], [8.519, 3.264, 5.098], [5.189, 10.261, 9.89], [1.652, 9.314, 12.262], [5.299, 6.483, 8.278], [2.772, 0.63, 7.069], [3.211, 2.951, 12.292], [8.403, 10.217, 11.309], [7.267, 3.893, 7.32], [9.726, 9.904, 8.539], [3.273, 4.6, 11.985], [4.418, 3.445, 7.769], [9.18, 8.419, 5.894], [9.658, 9.838, 5.218], [4.358, 3.107, 6.199], [4.987, 6.878, 5.187], [2.139, 1.494, 8.297], [1.158, 6.402, 11.6], [1.559, 10.446, 6.226], [4.377, 8.968, 12.108], [0.732, 6.16, 5.958], [6.57, 6.749, 5.677], [5.173, 7.939, 8.934], [3.713, 6.039, 5.85], [9.44, 8.628, 7.513], [3.912, 6.239, 7.454], [4.887, 2.628, 10.203], [4.246, 9.254, 9.024], [2.635, 7.051, 11.586], [8.556, 4.02, 8.275], [9.779, 0.637, 7.462], [4.999, 0.954, 12.198], [0.216, 7.102, 12.736], [2.232, 6.563, 5.457], [0.417, 1.941, 10.414], [5.581, 5.236, 9.287], [9.528, 9.391, 12.118], [8.553, 3.129, 9.614], [0.258, 8.766, 12.95], [7.074, 5.351, 5.027], [8.817, 5.601, 8.598], [9.696, 3.767, 11.9], [9.993, 3.36, 5.79], [0.388, 4.334, 9.565], [2.758, 0.948, 10.717], [3.708, 4.437, 5.502], [0.658, 10.076, 9.345], [3.584, 1.677, 6.11], [1.629, 4.926, 12.127], [7.146, 3.866, 5.696], [3.408, 4.625, 10.321], [2.949, 8.913, 9.914], [8.595, 9.972, 9.697], [2.903, 8.629, 11.502], [5.812, 2.971, 5.465], [0.961, 5.238, 18.024], [0.663, 6.594, 21.92], [7.666, 6.594, 21.913], [4.166, 10.475, 20.442], [5.915, 2.639, 21.543], [7.665, 10.477, 20.444], [5.915, 4.11, 20.15], [9.417, 6.638, 19.957], [9.414, 2.639, 21.55], [6.177, 10.069, 16.038], [2.686, 0.903, 17.74], [0.79, 7.894, 17.248], [0.134, 2.949, 15.726], [5.916, 6.638, 19.957], [9.416, 4.11, 20.159], [4.465, 6.158, 15.373], [9.044, 9.236, 16.801], [4.327, 5.079, 18.434], [8.546, 2.465, 13.297], [7.666, 5.225, 20.44], [7.661, 3.787, 21.97], [0.526, 4.761, 14.833], [0.666, 5.227, 20.446], [1.192, 6.211, 16.009], [7.442, 4.875, 18.31], [2.664, 7.176, 15.006], [7.659, 5.149, 15.751], [2.638, 4.114, 17.885], [5.733, 4.538, 16.286], [4.311, 5.241, 13.016], [2.412, 1.39, 19.96], [2.414, 9.363, 20.159], [9.141, 7.541, 17.801], [2.898, 4.978, 16.153], [8.987, 3.669, 16.35], [0.663, 10.477, 20.446], [5.917, 1.387, 19.96], [5.856, 9.094, 17.707], [2.411, 6.641, 19.962], [7.202, 7.576, 17.828], [4.165, 5.226, 20.441], [4.157, 10.132, 18.343], [4.167, 6.592, 21.916], [9.276, 6.386, 16.224], [9.414, 9.361, 20.154], [4.166, 3.784, 21.968], [1.569, 2.561, 17.1], [5.916, 9.359, 20.153], [5.862, 3.47, 18.027], [7.209, 2.207, 17.484], [6.357, 6.409, 14.717], [0.664, 1.344, 21.921], [7.576, 1.361, 14.604], [7.917, 0.604, 16.554], [2.415, 2.639, 21.546], [4.031, 2.513, 17.878], [7.664, 9.036, 21.97], [0.662, 9.037, 21.971], [2.418, 10.393, 16.061], [0.986, 10.45, 18.31], [0.455, 9.793, 16.357], [2.414, 7.889, 21.547], [4.166, 9.034, 21.97], [0.665, 3.787, 21.973], [4.669, 7.588, 16.77], [7.665, 1.344, 21.919], [9.917, 1.056, 16.272], [4.164, 1.342, 21.915], [2.415, 4.112, 20.157], [9.414, 1.39, 19.963], [5.915, 7.888, 21.543], [9.414, 7.888, 21.543], [1.008, 3.089, 12.65], [2.208, 8.073, 18.595], [7.384, 10.287, 18.378], [5.966, 0.499, 14.418], [3.369, 8.799, 15.692], [5.898, 6.283, 18.127], [10.394, 2.205, 13.894], [9.797, 5.165, 13.384], [0.231, 9.063, 14.493], [8.744, 3.351, 18.223], [6.248, 5.417, 13.142], [7.934, 4.35, 13.89]]}, "structure_after_r2SCAN": {"cell_angstrom": [10.5, 10.5, 27.0], "elements": "Si Si Si Si O Si O O O O O O O O Si O Si O O O O Si Si O Si O Si Si O Si O Si O O Si O O Si Si O Si O O O Si O Si O O O O O O O O Si O O O Si O O O O O O Si O O O Si O O O O Hf Hf Hf O O Hf O Hf O Hf O O Hf O O Hf Hf O O Hf Hf O O Hf Hf O O O O Hf O O Hf O Hf O O Hf O O O O O O O Hf O O O O Hf Hf O O O O O Hf Hf O O O O O O O O Hf Hf Li Li O Li Li Li O Li O Li Li O", "tags": "101101010100101010011001100100000010100100011100110111110010110101011110122222222111122111122121111111221112212121212212111211212211122212122222111111111111", "positions_angstrom": [[5.385, 9.985, 11.464], [0.029, 0.477, 6.018], [3.932, 1.844, 11.307], [1.442, 0.964, 9.683], [0.359, 4.674, 5.379], [9.932, 3.253, 10.443], [9.82, 3.483, 7.401], [8.194, 1.218, 11.61], [0.684, 6.24, 7.588], [6.882, 9.493, 11.696], [0.181, 1.954, 5.366], [3.672, 9.9, 7.67], [0.366, 6.725, 10.17], [10.15, 7.222, 5.39], [4.537, 3.948, 9.328], [7.643, 7.976, 5.468], [10.435, 5.762, 8.94], [6.54, 6.491, 7.266], [8.519, 3.264, 5.098], [5.127, 10.257, 9.885], [1.572, 9.249, 12.214], [5.299, 6.483, 8.278], [2.772, 0.63, 7.069], [3.231, 2.916, 12.288], [8.307, 10.177, 11.22], [7.267, 3.893, 7.32], [9.726, 9.904, 8.539], [3.185, 4.534, 11.956], [4.418, 3.445, 7.769], [9.18, 8.419, 5.894], [9.658, 9.838, 5.218], [4.358, 3.107, 6.199], [4.987, 6.878, 5.187], [2.139, 1.494, 8.297], [1.102, 6.361, 11.585], [1.559, 10.446, 6.226], [4.306, 8.931, 12.084], [0.732, 6.16, 5.958], [6.57, 6.749, 5.677], [5.17, 7.938, 8.929], [3.713, 6.039, 5.85], [9.44, 8.628, 7.513], [3.912, 6.239, 7.454], [4.874, 2.603, 10.196], [4.212, 9.231, 9.023], [2.587, 6.997, 11.584], [8.556, 4.02, 8.275], [9.779, 0.637, 7.462], [4.964, 0.904, 12.189], [0.108, 7.048, 12.67], [2.232, 6.563, 5.457], [0.346, 1.916, 10.37], [5.563, 5.231, 9.288], [9.465, 9.342, 11.95], [8.521, 3.13, 9.605], [0.144, 8.714, 12.84], [7.074, 5.351, 5.027], [8.817, 5.601, 8.598], [9.579, 3.743, 11.917], [9.993, 3.36, 5.79], [0.346, 4.324, 9.59], [2.723, 0.928, 10.706], [3.708, 4.437, 5.502], [0.649, 10.064, 9.34], [3.584, 1.677, 6.11], [1.559, 4.872, 12.073], [7.146, 3.866, 5.696], [3.38, 4.597, 10.302], [2.912, 8.852, 9.887], [8.526, 9.974, 9.61], [2.837, 8.575, 11.477], [5.812, 2.971, 5.465], [0.673, 4.949, 17.856], [0.384, 6.31, 21.761], [7.387, 6.31, 21.754], [3.887, 10.191, 20.283], [5.636, 2.356, 21.384], [7.386, 10.193, 20.285], [5.636, 3.826, 19.991], [9.138, 6.355, 19.798], [9.135, 2.355, 21.39], [5.884, 9.838, 15.887], [2.432, 0.641, 17.604], [0.516, 7.646, 17.113], [-0.154, 2.692, 15.654], [5.637, 6.354, 19.798], [9.137, 3.827, 20.0], [4.18, 5.899, 15.22], [8.764, 8.976, 16.616], [4.053, 4.807, 18.276], [8.289, 2.35, 13.257], [7.387, 4.941, 20.281], [7.382, 3.503, 21.811], [0.267, 4.492, 14.646], [0.387, 4.943, 20.286], [0.899, 5.944, 15.884], [7.161, 4.612, 18.113], [2.357, 6.922, 14.881], [7.352, 4.972, 15.728], [2.368, 3.849, 17.729], [5.427, 4.254, 16.122], [4.155, 5.215, 13.036], [2.133, 1.107, 19.801], [2.135, 9.079, 20.0], [8.866, 7.312, 17.657], [2.619, 4.714, 15.999], [8.682, 3.432, 16.169], [0.384, 10.193, 20.287], [5.638, 1.103, 19.801], [5.576, 8.822, 17.53], [2.132, 6.358, 19.803], [6.927, 7.263, 17.598], [3.886, 4.942, 20.282], [3.893, 9.86, 18.191], [3.888, 6.308, 21.756], [9.064, 6.138, 16.092], [9.135, 9.078, 19.995], [3.887, 3.501, 21.809], [1.315, 2.29, 16.97], [5.637, 9.076, 19.994], [5.572, 3.197, 17.875], [6.943, 1.943, 17.363], [6.114, 6.257, 14.719], [0.386, 1.061, 21.762], [7.307, 1.181, 14.48], [7.637, 0.349, 16.416], [2.136, 2.355, 21.387], [3.765, 2.246, 17.724], [7.385, 8.752, 21.811], [0.383, 8.753, 21.812], [2.151, 10.141, 15.936], [0.712, 10.203, 18.177], [0.178, 9.572, 16.267], [2.135, 7.606, 21.388], [3.887, 8.75, 21.81], [0.386, 3.503, 21.814], [4.344, 7.338, 16.661], [7.386, 1.06, 21.76], [9.628, 0.831, 16.198], [3.885, 1.059, 21.756], [2.136, 3.828, 19.998], [9.136, 1.106, 19.804], [5.636, 7.604, 21.384], [9.135, 7.604, 21.384], [0.659, 3.428, 13.015], [1.963, 7.786, 18.44], [7.126, 9.98, 18.217], [5.645, 0.394, 14.358], [3.048, 8.513, 15.617], [5.549, 6.043, 17.97], [10.12, 1.994, 13.822], [9.387, 5.118, 13.339], [-0.007, 9.011, 14.364], [8.44, 3.088, 18.048], [6.123, 5.337, 13.118], [7.63, 4.232, 13.789]]}, "run_times": ["melt and quench of 2 cells with the learned potential PET-MAD, 64 runs (156 atoms): 1,979 to 5,468 s each on 4 vCPUs (AMD EPYC, Intel Xeon).", "r²SCAN relaxation, 126 runs (156 atoms): 79 to 797 s each on 16 vCPUs (AMD EPYC, Intel Xeon).", "HSE06 single point, 4 runs (156 atoms): 360 to 636 s each on 16 vCPUs (AMD EPYC, Intel Xeon)."]}